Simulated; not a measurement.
{"formula": "Pd5Sn", "space_group": "C2/m", "property": "orbital make-up of the electronic states", "method": {"name": "r²SCAN, with Löwdin's projections of the states", "program": "our DFT code", "known_error": "In our tests on 61 crystals, our DFT code and VASP agreed within 0.05 eV on a centre and 1 point on a share nine times in ten, but another choice of orbitals often changes a share by 10 to 60% of itself, and typically moves a centre by 0.1 eV, or by 0.3 for an early metal's d and 0.7 for a metal's p."}, "notes": ["Our DFT code projects the states on free atoms' orbitals, made orthogonal by Löwdin's method, and our own script averages over energy, so counts and shares are approximate.", "A shell's centre is the mean energy of the middle 80% of its filled states, over all its element's atoms, and its marks are the means around their 10% and 90% points. Its count includes its share of the bonds, so a formally empty shell has one too.", "Energies are from the Fermi level, and states are counted down to −12 eV, or −17 for Sn 5s and Sn 5p. A shell may have gaps between its marks, so its centre is a mean and needn't be a level. Weight in a distant band can pull a mark far out, and the centre too.", "Densities of states are of both spins, and are converged to about 5%, except beside narrow peaks and in dips. Those at the Fermi level are averaged over about 0.1 eV, so beside a steep edge they take in its tail.", "The rest of the states lies in shells that aren't named, such as most elements' outer s, or in no orbital, as between the atoms. Most metals' empty p shells aren't projected on, so their neighbours' counts and shares take in part of that weight.", "These states are calculated without spin–orbit coupling, which would split Sn 5p."], "structure": {"cell": {"a": 8.672, "b": 4.039, "c": 5.582, "beta": 106.62}, "sites": [["Pd", "2a", 0, 0, 0], ["Pd", "4i", 0.3327, 0, 0.1653], ["Pd", "4i", 0.3343, 0, 0.668], ["Sn", "2c", 0, 0, 0.5]], "relaxed_in": "r²SCAN", "starting_structure": "a calculated one from the Alexandria database"}, "values": {"filled_shells": {"Pd 4d": {"electrons_per_atom": 9.4, "centre_eV": -2.58, "lower_mark_eV": -4.6, "upper_mark_eV": -0.7}, "Sn 5s": {"electrons_per_atom": 1.3, "centre_eV": -8.15, "lower_mark_eV": -9.4, "upper_mark_eV": -2.1}, "Sn 5p": {"electrons_per_atom": 2.4, "centre_eV": -4.17, "lower_mark_eV": -5.7, "upper_mark_eV": -1.3}}, "states_at_the_fermi_level_per_eV_per_atom": 0.55, "mean_states_per_eV_per_atom_in_ranges_from_the_fermi_level": {"−1.5 to 0 eV": 1.48, "−0.3 to 0 eV": 0.89, "0 to 0.3 eV": 0.41, "0 to 1.5 eV": 0.34}, "shares_at_the_fermi_level_percent": {"Pd 4d": 76, "Sn 5p": 8, "Sn 5s": 4, "the rest": 13}, "states_at_the_fermi_level_per_eV_per_atom_of_its_element": {"Pd 4d": 0.5, "Sn 5s": 0.12, "Sn 5p": 0.26}}, "ground_state": {"method": "r²SCAN", "program": "our DFT code", "energy_above_hull_meV_per_atom": 0, "magnetic_order": "none"}, "notes_on_the_results": {"notes": ["Within 1.5 eV of the Fermi level the density of states, per eV and atom and averaged over about 0.1 eV, is highest (1.91) at −0.95 eV. Within 1.5 eV of the Fermi level it is lowest (0.30) at +1.10 eV."]}, "run_times": {"this_property": ["Our DFT code, r²SCAN single point with density of states (6 atoms, 700 k-points, 3,888-point k-mesh for the density of states): 27 s on 16 vCPUs (AMD EPYC)."]}}